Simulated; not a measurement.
{"formula": "Li3MnZr2Se6", "space_group": "C2/m", "property": "orbital make-up of the electronic states", "method": {"name": "r²SCAN, with Löwdin's projections of the states", "program": "our DFT code", "known_error": "In our tests on 61 crystals, our DFT code and VASP agreed within 0.05 eV on a centre and 1 point on a share nine times in ten, but another choice of orbitals often changes a share by 10 to 60% of itself, and typically moves a centre by 0.1 eV, or by 0.3 for an early metal's d and 0.7 for a metal's p."}, "notes": ["Our DFT code projects the states on free atoms' orbitals, made orthogonal by Löwdin's method, and our own script averages over energy, so counts and shares are approximate.", "A shell's centre is the mean energy of the middle 80% of its filled states, over all its element's atoms, and its marks are the means around their 10% and 90% points. Its count includes its share of the bonds, so a formally empty shell has one too.", "Energies are from the Fermi level, and states are counted down to −12 eV, or −17 for Zr 4d and Se 4p. A shell may have gaps between its marks, so its centre is a mean and needn't be a level. Weight in a distant band can pull a mark far out, and the centre too.", "Densities of states are of both spins, and are converged to about 5%, except beside narrow peaks and in dips. Those at the Fermi level are averaged over about 0.1 eV, so beside a steep edge they take in its tail.", "The rest of the states lies in shells that aren't named, such as most elements' outer s, or in no orbital, as between the atoms. Most metals' empty p shells aren't projected on, so their neighbours' counts and shares take in part of that weight.", "These states are calculated without spin–orbit coupling, which would split Se 4p.", "The remaining notes are on the crystal's structure and ground state.", "Without a U, r²SCAN can turn an insulating sulfide or selenide with moments into a metal, as r²SCAN did GaV₄S₈ in our tests, though most such metals had no gap in HSE06 either.", "r²SCAN can give a metal moments that are too large, or that the real one lacks, and can choose the wrong order."], "values": {"filled_shells": {"Mn 3d": {"electrons_per_atom": 5.4, "centre_eV": -3.85, "lower_mark_eV": -5.1, "upper_mark_eV": -1.9}, "Zr 4d": {"electrons_per_atom": 2.7, "centre_eV": null, "lower_mark_eV": null, "upper_mark_eV": -0.7}, "Se 4p": {"electrons_per_atom": 4.9, "centre_eV": -3.96, "lower_mark_eV": -5.6, "upper_mark_eV": -2.3}}, "states_at_the_fermi_level_per_eV_per_atom": 0.26, "mean_states_per_eV_per_atom_in_ranges_from_the_fermi_level": {"−1.5 to 0 eV": 0.11, "−0.3 to 0 eV": 0.2, "0 to 0.3 eV": 0.42, "0 to 1.5 eV": 0.51}, "shares_at_the_fermi_level_percent": {"Zr 4d": 74, "Se 4p": 13, "Mn 3d": 6, "the rest": 7}, "states_at_the_fermi_level_per_eV_per_atom_of_its_element": {"Mn 3d": 0.19, "Zr 4d": 1.15, "Se 4p": 0.07}}, "structure": {"cell": {"a": 6.628, "b": 11.468, "c": 6.826, "beta": 108.89}, "sites": [["Li", "2a", 0, 0, 0], ["Li", "4g", 0, 0.3312, 0], ["Mn", "2d", 0, 0.5, 0.5], ["Zr", "4h", 0, 0.1656, 0.5], ["Se", "4i", 0.2486, 0, 0.7464], ["Se", "8j", 0.2483, 0.3331, 0.7442]], "relaxed_in": "r²SCAN", "starting_structure": "a calculated one from the Alexandria database"}, "ground_state": {"method": "r²SCAN", "program": "our DFT code", "energy_above_hull_meV_per_atom": 25, "magnetic_order": "antiferromagnetic"}, "notes_on_the_results": {"notes": ["Part of Zr 4d lies far down, among the s bands, which pull its lower mark down to −9.8 eV, and can pull its centre too, which comes out at −4.07 eV, so neither is given as a value.", "Within 1.5 eV of the Fermi level the density of states, per eV and atom and averaged over about 0.1 eV, is highest (0.78) at +1.45 eV. Unaveraged, it is under 0.002, as in a gap or a very light band, from about −1.23 to −0.53 eV.", "The remaining notes are on the crystal's structure and ground state.", "The ground state's Fermi level lies about 0.5 eV above a gap of about 0.7 eV, with 2 electrons between them for every 24 atoms."]}, "run_times": {"this_property": ["Our DFT code, r²SCAN single point with density of states (24 atoms, 108 k-points, 720-point k-mesh for the density of states, spin-polarised): 4.0 min on 16 vCPUs (Intel Xeon)."]}}